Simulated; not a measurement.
{"formula": "ScNbO4", "space_group": "C2/m", "property": "Seebeck coefficient against doping and temperature", "of": {"carriers": "holes"}, "method": {"name": "Boltzmann equation at a constant relaxation time, on HSE06's bands with spin–orbit coupling, as our own script fitted them to its levels and r²SCAN's", "program": "The DFT code and BoltzTraP2 26.3.1", "known_error": "In our only tests with gaps over 1 eV in r²SCAN, on three oxides and TiCoSb, whose gaps reach 2.2 eV, it fell short of all 14 measured coefficients, typically by a third."}, "notes": ["BoltzTraP2 interpolated the bands from 192 k-points that symmetry leaves distinct, and misses further points near the edges by about 1 meV.", "Each mass is that of one parabolic band with as many holes and the same conductivity or Seebeck coefficient.", "While one sign of carrier conducts, the coefficient depends on how the relaxation time changes with energy, and not on its length. The second set of values has scattering in proportion to the density of states, which in doped crystals missed measurements by more, nearly always falling short, and sometimes had the wrong sign.", "Doping only moves the Fermi level in the static crystal's bands, which is crude at 10²¹ per cm³. Phonon drag and polarons are left out, and whether the crystal can be so doped or so heated isn't calculated.", "The remaining notes are on the crystal's structure and ground state.", "In a wide-gap oxide of Ti, V, Nb, Ta, Mo or W, the gap in r²SCAN is typically 0 to 15% below the measured edge of absorption, by our tests."], "caution": "Some of these results are doubtful; see the notes after them.", "values": {"net_doping_per_cm3": [1e+18, 1e+19, 1e+20, 1e+21], "seebeck_coefficient_microvolt_per_K": {"300 K": [820, 622, 423, 223], "600 K": [861, 662, 464, 263], "900 K": [884, 685, 487, 287]}, "seebeck_coefficient_with_scattering_by_density_of_states_microvolt_per_K": {"300 K": [834, 636, 437, 233], "600 K": [866, 667, 468, 267], "900 K": [884, 685, 487, 286]}, "seebeck_coefficient_by_axis_microvolt_per_K": {"best conducting": {"300 K": [827, 629, 430, 228], "600 K": [864, 665, 467, 266], "900 K": [882, 684, 486, 285]}, "second": {"300 K": [798, 599, 401, 207], "600 K": [845, 647, 448, 248], "900 K": [875, 677, 478, 279]}, "third": {"300 K": [802, 604, 406, 209], "600 K": [869, 672, 473, 276], "900 K": [937, 739, 541, 345]}}, "conductivity_over_relaxation_time_1e18_per_ohm_m_s": {"300 K": [0.0031, 0.031, 0.31, 3.2], "600 K": [0.0033, 0.033, 0.33, 3.3], "900 K": [0.0033, 0.033, 0.33, 3.3]}, "conductivity_over_relaxation_time_by_axis_1e18_per_ohm_m_s": {"best conducting": {"300 K": [0.0071, 0.071, 0.71, 7.4], "600 K": [0.0078, 0.078, 0.78, 8.0], "900 K": [0.0078, 0.078, 0.78, 7.8]}, "second": {"300 K": [0.0018, 0.018, 0.18, 1.7], "600 K": [0.0017, 0.017, 0.17, 1.7], "900 K": [0.0016, 0.016, 0.16, 1.5]}, "third": {"300 K": [0.00038, 0.0038, 0.038, 0.37], "600 K": [0.00038, 0.0038, 0.038, 0.38], "900 K": [0.00043, 0.0043, 0.043, 0.44]}}, "fermi_level_below_the_valence_band_top_eV": {"300 K": [-0.2, -0.14, -0.08, -0.01], "600 K": [-0.42, -0.3, -0.18, -0.05], "900 K": [-0.66, -0.48, -0.3, -0.11]}, "conductivity_mass_in_electron_masses": {"300 K": [9.1, 9.1, 9.1, 8.9], "600 K": [8.5, 8.5, 8.5, 8.5], "900 K": [8.7, 8.7, 8.7, 8.7]}, "seebeck_mass_in_electron_masses": {"300 K": [13, 13, 12, 12], "600 K": [8.6, 8.6, 8.6, 8.1], "900 K": [6.8, 6.8, 6.8, 6.6]}, "highest_power_factor_over_relaxation_time_1e10_W_per_m_K2_s": {"300 K": 16, "600 K": 23, "900 K": 27}, "doping_at_that_power_factor_per_cm3": {"300 K": 1e+21, "600 K": 1e+21, "900 K": 1e+21}, "seebeck_coefficient_at_that_power_factor_microvolt_per_K": {"300 K": 223, "600 K": 263, "900 K": 287}, "gap_of_these_bands_eV": 4.81}, "structure": {"cell": {"a": 12.87, "b": 3.901, "c": 6.855, "beta": 107.11}, "sites": [["Sc", "4i", 0.1982, 0, 0.3022], ["Nb", "4i", 0.1015, 0, 0.7195], ["O", "4i", 0.0517, 0, 0.3658], ["O", "4i", 0.1358, 0, 0.9945], ["O", "4i", 0.25, 0, 0.6445], ["O", "4i", 0.3698, 0, 0.3013]], "relaxed_in": "r²SCAN", "starting_structure": "a calculated one from the Open Quantum Materials Database"}, "ground_state": {"method": "r²SCAN", "program": "dft", "energy_above_hull_meV_per_atom": 21, "magnetic_order": "none"}, "notes_on_the_results": {"notes": ["The holes are so heavy that they may hop rather than move in bands, which the calculation assumes.", "The bands are r²SCAN's, corrected by a fit to HSE06's own levels at 44 k-points. Near the edges the fit misses a point that is left out of it by about 3 meV, on average.", "The bands have a gap of 4.81 eV, against a gap of 3.75 eV in r²SCAN with spin–orbit coupling.", "Within 0.3 eV of their top, the valence bands have maxima at the zone-boundary point k = (0.5, 0.5, −0.5) (one valley), at a point near k = (0.01, 0.43, 0) (2 valleys, 0.03 eV lower) and at a point near k = (1, 0.29, 0) (2 valleys, 0.30 eV lower). Here k is in the reciprocal axes of the conventional cell. Valleys with a barrier of under 15 meV between them count as one.", "The values without an axis are for grains of all orientations side by side. In so low a symmetry the axes are the conductivity's principal ones, which are found anew at each doping and temperature. It can conduct under 5% as well along the third as it does at best, so the coefficient there is of little use.", "The highest power factor is sought among the dopings of 10¹⁷ to 10²¹ per cm³ that give the coefficient the carriers' own sign, and leave the Fermi level within 0.5 eV of the gap. At 300, 600 and 900 K it is still rising at one of those limits.", "The remaining notes are on the crystal's structure and ground state.", "The crystal lies 21 meV per atom above another structure of this formula, one from the Materials Project in space group P2/c."]}, "run_times": {"this_property": ["r²SCAN+SOC single point with band energies, 5 runs (12 atoms, 72 k-points): from 16 s (bands at 72 k-points) to 27 s (bands at 85 k-points) on 16 vCPUs (Intel Xeon), summing to 1.7 min.", "Gaussian-process model of a hybrid's correction to the bands, 3 runs: 1 to 2 s each on 4 vCPUs (AMD EPYC), summing to 5 s.", "HSE06+SOC single point with band energies, 2 runs (12 atoms, 30 k-points, light settings): 2.7 min (bands at 18 k-points) and 2.9 min (bands at 14 k-points) on 16 vCPUs.", "BoltzTraP2, band interpolation and Boltzmann transport (12 atoms, 13 bands, 192 irreducible k-points): 4 s on 4 vCPUs (AMD EPYC).", "BoltzTraP2, band interpolation and search for valleys (12 atoms, 13 bands, 192 irreducible k-points): 2 s on 4 vCPUs (AMD EPYC).", "Together these used 2.0 vCPU-hours."]}}